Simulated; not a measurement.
{"material": "amorphous SiO₂/largely crystalline HfO₂ with an oxide layer of 75% La and 25% Nb", "family": "dipole layers between amorphous silica and largely crystalline hafnia", "design": {"dopant": "Nb", "codopant": "La", "share": 75}, "added_cations_1e14_per_cm2": {"La": 5.44, "Nb": 1.81}, "method": "Learned potentials made this structure. NEP89 quenched the two films, and PET-MAD relaxed them, and then, with every mass set to 25 u, melted the middle of the stack at 5000 K, held it at 3200 K for 4.5 ps, cooled it to 1400 K in 9 ps and then to 100 K, and relaxed it. r²SCAN at 500 eV (PAW, Γ point, dipole correction) then relaxed it for up to 12 steps, towards 0.12 eV/Å. Atoms tagged 0 stayed where the potentials put them, and those tagged 2 moved as one body. The undoped stacks' and crystalline oxides' values were calculated beforehand in the DFT code, with the same PAW files. A threshold shift is the vacuum step of a blank, which is the same stack with a layer of HfO₂, less this stack's.", "check_against_measurements": "This method missed its check: for six elements, differences between mean shifts were 0.32 V off, where 0.25 was allowed and predicting no change gives 0.44. That supports a large change's direction, and not its size. The other quantities are unchecked. No measured shift was compared for Nb.", "limits": "There is no silicon channel, gate metal or fixed charge, and the layer was put at the interface by hand. The potentials have no explicit long-range electrostatics. PET-MAD's energies favour large dipoles more than r²SCAN's do, so it probably exaggerates differences between layers. The slab's free faces can set its gap. The melt's height is fixed by an assumed volume for each oxide, which the added thickness mostly repeats.", "note": "This is one small glass. Its step scatters from glass to glass by 0.6 to 1.2 V, depending on the layer, so only the mean of many is a prediction. A state's shares are as the DFT code divides it among the atoms, and another division would give other shares.", "zero_of_the_shifts": "The blank only adds HfO₂ to HfO₂, which should shift nothing, yet its vacuum step lies 0.26 ± 0.05 V from that of the stack with no layer, for an unknown cause. So the zero of these shifts is unsure by about that much, and those from the blank were mostly more negative than the measured ones.", "threshold_shift_of_all_cells_V": {"mean": -0.548, "standard_error": 0.065, "cells": 128, "mean_from_the_stack_with_no_layer": -0.283}, "r2SCAN": {"vacuum_step_hafnia_less_silica_eV": -1.08, "slab_gap_eV": 3.567, "highest_filled_state_shares": {"Si": 0.0, "O": 0.93, "Hf": 0.02, "La": 0.04, "Nb": 0.0}, "lowest_empty_state_shares": {"Si": 0.0, "O": 0.32, "Hf": 0.07, "La": 0.0, "Nb": 0.6}, "threshold_shift_V": -0.446, "largest_force_left_eV_per_angstrom": 0.569, "dopants": {"La": {"effective_coordination_number": 5.36, "oxygen_bond_angstrom": 2.441, "share_of_its_oxygens_on_Si": 0.44, "share_of_its_oxygens_on_Hf": 0.4}, "Nb": {"effective_coordination_number": 4.32, "oxygen_bond_angstrom": 1.896, "share_of_its_oxygens_on_Si": 0.0, "share_of_its_oxygens_on_Hf": 0.6}}, "Si_O_Si_bridges": 44, "oxygens_on_one_Si": 8, "O_O_bonds": 0}, "structure_from_the_learned_potentials": {"cell_angstrom": [10.5, 10.5, 30.0], "elements": "Si Si O O Si O Si O Si Si O O O O O O Si O O Si O O Si O O O O O Si O O O O Si O O Si Si O O Si O Si Si O O Si Si O O O O O O Si O O O O O O O Si O O Si O Si Si O O Si O O O Hf Hf O Hf Hf O Hf Hf O O O O O O Hf O O O O O O O O O Hf Hf O O O Hf Hf O O O Hf O O O O Hf O Hf O O Hf Hf O Hf Hf Hf Hf O O O O O Hf O Hf O O O O O Hf O O O Hf O La O O O La Nb La La O O O O O O O O Nb O O La La", "tags": "1010111100011110001000011011000000011001111000111010100111000110000100011122122211121221221112212221211211121222212111221211212111222211212111221111111111111111111111", "positions_angstrom": [[0.362, 4.096, 12.137], [3.743, 7.962, 6.471], [0.964, 8.216, 13.352], [6.683, 7.696, 8.366], [8.476, 5.719, 11.686], [1.133, 7.615, 9.885], [4.269, 10.387, 11.907], [2.76, 5.658, 9.614], [7.82, 4.75, 7.524], [2.595, 2.684, 7.8], [5.491, 1.182, 6.637], [10.45, 0.07, 13.321], [5.302, 5.328, 12.702], [4.481, 0.598, 13.351], [5.63, 9.971, 10.994], [7.615, 5.301, 9.042], [2.109, 6.927, 8.78], [10.08, 1.79, 8.637], [6.037, 6.869, 10.757], [6.416, 6.373, 9.25], [4.412, 10.348, 8.599], [3.906, 3.559, 8.12], [4.159, 0.345, 7.063], [8.862, 8.681, 13.771], [3.187, 9.276, 12.248], [9.396, 4.462, 7.361], [5.885, 2.711, 12.582], [3.996, 1.136, 10.826], [6.806, 7.455, 6.754], [1.114, 6.364, 7.648], [6.284, 1.548, 9.134], [2.072, 2.208, 9.237], [2.573, 7.153, 5.619], [4.028, 4.717, 9.241], [5.128, 5.672, 8.588], [0.284, 3.665, 10.538], [9.991, 7.908, 9.963], [6.64, 1.864, 7.568], [7.368, 5.939, 6.499], [1.76, 4.643, 12.704], [0.636, 1.416, 12.772], [9.78, 5.242, 12.458], [10.131, 9.018, 12.874], [9.496, 8.738, 6.826], [3.752, 9.564, 6.171], [1.523, 3.654, 7.127], [5.277, 1.914, 13.871], [0.596, 2.192, 9.879], [4.772, 4.067, 10.546], [0.493, 5.216, 5.431], [5.377, 7.802, 13.409], [6.892, 3.44, 7.291], [1.927, 1.588, 13.723], [9.544, 8.254, 8.387], [1.056, 6.641, 6.056], [9.076, 6.649, 10.471], [9.891, 8.946, 11.215], [0.707, 1.183, 11.14], [3.296, 7.754, 8.035], [2.926, 1.389, 6.91], [8.011, 1.134, 7.171], [10.312, 2.8, 12.955], [5.854, 4.091, 11.771], [10.473, 7.84, 5.874], [5.292, 7.533, 6.138], [9.605, 1.288, 7.143], [10.063, 10.273, 6.761], [5.174, 0.562, 9.834], [0.107, 3.94, 6.423], [7.954, 8.522, 6.284], [10.096, 2.412, 6.034], [6.04, 6.791, 12.411], [5.802, 4.057, 18.943], [8.5, 9.238, 20.713], [1.917, 4.036, 22.752], [8.636, 0.534, 24.134], [6.949, 2.169, 19.198], [4.635, 7.54, 22.558], [3.39, 0.537, 24.143], [6.05, 2.286, 23.033], [8.146, 0.515, 19.03], [1.716, 9.255, 18.905], [5.915, 0.339, 16.579], [9.887, 4.039, 22.548], [0.523, 2.217, 20.897], [9.886, 0.537, 22.552], [4.686, 2.29, 24.51], [5.705, 2.209, 20.875], [4.635, 0.54, 22.556], [0.803, 5.787, 23.034], [0.552, 5.803, 20.912], [5.596, 0.428, 18.81], [6.191, 6.173, 16.993], [9.884, 7.538, 22.548], [1.916, 7.538, 22.753], [8.523, 2.537, 20.404], [9.934, 2.289, 24.508], [7.494, 9.288, 24.557], [7.493, 5.782, 24.562], [7.083, 9.25, 19.216], [6.05, 9.287, 23.036], [3.209, 9.27, 20.666], [5.619, 7.669, 18.971], [2.243, 2.287, 24.569], [9.614, 7.497, 20.402], [9.665, 0.528, 20.432], [3.266, 5.635, 20.382], [2.244, 9.287, 24.568], [0.492, 9.338, 20.77], [3.388, 7.537, 24.145], [7.165, 0.536, 22.742], [4.636, 4.044, 22.558], [1.915, 0.537, 22.755], [2.89, 0.47, 18.929], [0.803, 2.286, 23.037], [4.395, 9.784, 15.95], [6.949, 5.952, 18.995], [5.793, 5.844, 20.863], [9.935, 9.283, 24.508], [8.639, 7.533, 24.134], [9.819, 4.075, 20.452], [7.492, 2.284, 24.557], [4.297, 0.464, 20.41], [4.323, 7.572, 20.471], [0.802, 9.286, 23.036], [1.76, 5.856, 19.01], [7.166, 4.037, 22.743], [2.741, 5.358, 17.364], [0.759, 3.984, 18.976], [5.751, 9.355, 20.89], [7.162, 7.534, 22.75], [3.388, 4.036, 24.144], [9.934, 5.784, 24.505], [8.638, 4.034, 24.133], [8.314, 4.473, 18.125], [0.457, 7.449, 18.887], [4.685, 5.787, 24.52], [0.067, 3.895, 15.9], [2.242, 5.787, 24.564], [4.536, 4.08, 20.501], [6.656, 2.179, 17.246], [8.522, 5.667, 20.452], [4.687, 9.289, 24.514], [6.048, 5.784, 23.041], [1.935, 9.111, 16.922], [2.762, 6.916, 12.698], [3.069, 6.319, 14.797], [0.409, 0.631, 18.783], [7.083, 9.356, 17.003], [5.788, 4.033, 16.298], [1.718, 2.102, 18.859], [2.19, 4.018, 15.146], [3.887, 7.41, 16.689], [3.233, 2.592, 20.088], [9.369, 6.604, 16.189], [4.354, 2.932, 14.742], [7.411, 4.487, 11.395], [6.381, 1.297, 14.862], [7.627, 6.622, 12.75], [2.984, 7.598, 18.872], [8.191, 7.569, 18.857], [9.085, 4.828, 16.381], [7.708, 4.567, 15.189], [2.228, 2.437, 17.193], [7.596, 7.707, 15.224], [2.369, 10.03, 14.715]]}, "structure_after_r2SCAN": {"cell_angstrom": [10.5, 10.5, 30.0], "elements": "Si Si O O Si O Si O Si Si O O O O O O Si O O Si O O Si O O O O O Si O O O O Si O O Si Si O O Si O Si Si O O Si Si O O O O O O Si O O O O O O O Si O O Si O Si Si O O Si O O O Hf Hf O Hf Hf O Hf Hf O O O O O O Hf O O O O O O O O O Hf Hf O O O Hf Hf O O O Hf O O O O Hf O Hf O O Hf Hf O Hf Hf Hf Hf O O O O O Hf O Hf O O O O O Hf O O O Hf O La O O O La Nb La La O O O O O O O O Nb O O La La", "tags": "1010111100011110001000011011000000011001111000111010100111000110000100011122122211121221221112212221211211121222212111221211212111222211212111221111111111111111111111", "positions_angstrom": [[0.407, 4.031, 12.088], [3.743, 7.962, 6.471], [0.895, 7.949, 13.274], [6.683, 7.696, 8.366], [8.551, 5.691, 11.675], [1.152, 7.642, 9.876], [4.265, 10.3, 11.819], [2.761, 5.663, 9.622], [7.82, 4.75, 7.524], [2.595, 2.684, 7.8], [5.491, 1.182, 6.637], [10.755, -0.019, 13.314], [5.546, 5.108, 12.764], [4.73, 0.411, 13.251], [5.603, 9.867, 10.889], [7.615, 5.301, 9.042], [2.109, 6.927, 8.78], [10.08, 1.79, 8.637], [6.075, 6.773, 10.788], [6.416, 6.373, 9.25], [4.412, 10.348, 8.599], [3.906, 3.559, 8.12], [4.159, 0.345, 7.063], [8.97, 8.667, 13.823], [3.099, 9.302, 12.206], [9.396, 4.462, 7.361], [6.083, 2.488, 12.172], [4.014, 1.106, 10.817], [6.806, 7.455, 6.754], [1.114, 6.364, 7.648], [6.284, 1.548, 9.134], [2.072, 2.208, 9.237], [2.573, 7.153, 5.619], [4.028, 4.717, 9.241], [5.128, 5.672, 8.588], [0.244, 3.633, 10.495], [10.003, 7.926, 9.965], [6.64, 1.864, 7.568], [7.368, 5.939, 6.499], [1.835, 4.595, 12.538], [0.836, 1.344, 12.676], [9.834, 5.182, 12.477], [10.205, 8.982, 12.87], [9.496, 8.738, 6.826], [3.752, 9.564, 6.171], [1.523, 3.654, 7.127], [5.606, 1.736, 13.533], [0.594, 2.167, 9.86], [4.802, 4.094, 10.534], [0.493, 5.216, 5.431], [5.18, 7.627, 13.256], [6.892, 3.44, 7.291], [2.224, 1.612, 13.404], [9.544, 8.254, 8.387], [1.056, 6.641, 6.056], [9.144, 6.632, 10.476], [9.889, 8.965, 11.21], [0.698, 1.1, 11.055], [3.296, 7.754, 8.035], [2.926, 1.389, 6.91], [8.011, 1.134, 7.171], [10.462, 2.703, 12.913], [5.999, 3.992, 11.644], [10.473, 7.84, 5.874], [5.292, 7.533, 6.138], [9.605, 1.288, 7.143], [10.063, 10.273, 6.761], [5.189, 0.549, 9.817], [0.107, 3.94, 6.423], [7.954, 8.522, 6.284], [10.096, 2.412, 6.034], [6.106, 6.648, 12.441], [6.647, 3.7, 18.379], [9.352, 8.774, 20.061], [2.739, 3.6, 22.148], [9.458, 0.099, 23.53], [7.906, 1.827, 18.673], [5.457, 7.105, 21.954], [4.212, 0.101, 23.539], [6.873, 1.851, 22.429], [8.994, 0.123, 18.43], [2.574, 8.797, 18.459], [6.805, -0.029, 16.013], [10.709, 3.603, 21.944], [1.393, 1.798, 20.255], [10.708, 0.102, 21.948], [5.508, 1.855, 23.906], [6.524, 1.798, 20.262], [5.458, 0.105, 21.952], [1.625, 5.351, 22.43], [1.37, 5.315, 20.278], [6.456, -0.013, 18.196], [7.295, 5.719, 16.497], [10.706, 7.102, 21.944], [2.738, 7.103, 22.149], [9.379, 1.963, 20.084], [10.756, 1.854, 23.904], [8.316, 8.852, 23.953], [8.315, 5.347, 23.958], [7.922, 8.834, 18.594], [6.872, 8.851, 22.432], [4.069, 8.815, 20.105], [6.535, 7.206, 18.459], [3.065, 1.852, 23.965], [10.476, 7.045, 19.794], [10.475, 0.106, 19.852], [4.081, 5.222, 19.806], [3.066, 8.852, 23.964], [1.343, 8.887, 20.223], [4.21, 7.102, 23.541], [7.987, 0.101, 22.138], [5.458, 3.609, 21.954], [2.738, 0.102, 22.151], [3.706, 0.046, 18.444], [1.625, 1.851, 22.433], [5.069, 9.661, 15.713], [7.768, 5.538, 18.518], [6.604, 5.412, 20.305], [10.757, 8.848, 23.904], [9.461, 7.098, 23.53], [10.618, 3.595, 19.814], [8.314, 1.849, 23.953], [5.197, 0.018, 19.81], [5.147, 7.113, 19.872], [1.624, 8.851, 22.432], [2.628, 5.406, 18.384], [7.988, 3.601, 22.139], [3.715, 4.798, 16.854], [1.582, 3.53, 18.302], [6.599, 8.953, 20.288], [7.984, 7.099, 22.146], [4.21, 3.601, 23.54], [10.756, 5.349, 23.901], [9.461, 3.599, 23.529], [9.268, 3.542, 18.033], [1.333, 7.02, 18.319], [5.507, 5.352, 23.916], [0.585, 2.451, 15.514], [3.064, 5.352, 23.96], [5.343, 3.653, 19.908], [7.538, 1.811, 16.72], [9.343, 5.286, 19.89], [5.509, 8.854, 23.91], [6.87, 5.349, 22.437], [2.616, 8.715, 16.455], [2.754, 6.907, 12.509], [3.12, 6.208, 14.554], [1.232, 0.171, 18.212], [7.876, 8.871, 16.466], [6.399, 3.639, 15.851], [2.522, 1.641, 18.256], [2.586, 3.82, 14.811], [4.596, 7.234, 15.905], [4.04, 2.253, 19.385], [10.793, 5.228, 15.925], [4.741, 2.807, 14.388], [7.549, 4.439, 11.318], [6.842, 1.223, 14.398], [7.706, 6.571, 12.779], [3.86, 7.169, 18.241], [9.104, 7.118, 18.132], [9.896, 3.633, 16.109], [8.523, 3.924, 14.934], [2.971, 1.776, 16.52], [9.042, 7.023, 15.343], [2.806, 10.26, 14.779]]}, "run_times": ["melt and quench of 2 cells with the learned potential PET-MAD, 64 runs (166 atoms): 2,450 to 6,468 s each on 4 vCPUs (AMD EPYC, Intel Xeon).", "r²SCAN relaxation, 128 runs (166 atoms): 124 to 1,191 s each on 16 vCPUs (AMD EPYC, Intel Xeon).", "HSE06 single point, 4 runs (166 atoms): 526 to 824 s each on 16 vCPUs (AMD EPYC, Intel Xeon)."]}